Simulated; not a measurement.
{"formula": "MgF2", "space_group": "Imma", "property": "relaxed structure and formation energy", "method": {"name": "r²SCAN", "program": "dft", "known_error": "On oxides and halides in our tests, it missed measured formation enthalpies by 0.07 eV per atom and volumes by 1% on average. Its competing phases and elements may have used any of our builds. Put on one zero, their energies agreed within 0.13 meV per atom in nine of ten, but about one magnetic run in fifty ended in another state."}, "notes": ["A learned potential took the relaxation's first steps, and DFT finished it. No distortion of lower symmetry was looked for, except any that an order of spins or orbitals brings, so the crystal may be unstable against one.", "The hull is built from a list of measured and predicted phases of these elements, in the same method. Most of those were relaxed by a learned potential and then loosely by DFT, which in a few left the potential's cell as it was.", "A label such as F1 counts that element's sites, in the structure's order.", "The formation energy is relative to hcp Mg and F₂ molecules.", "The gap of a halide in r²SCAN is typically 25 to 35% too narrow, by our tests."], "values": {"formation_energy_eV_per_atom": -3.675, "energy_above_hull_meV_per_atom": 161, "cohesive_energy_eV_per_atom": 4.83, "band_gap_eV": 7.33, "gap_is_direct": false, "least_direct_gap_eV": 7.41, "density_g_per_cm3": 1.91, "volume_Å3_per_atom": 18.03, "magnetic_order": "none", "dimensions_of_bonding": 3, "is_polar": false, "nearest_neighbours_Å": {"Mg–F": 1.87}, "neighbours": {"Mg": "5 F (2 at 1.87, 2 at 1.98 and 1 at 2.00 Å) [distorted MgF₅ trigonal bipyramid]", "F1": "2 Mg at 1.87 Å (180° apart)", "F2": "3 Mg (2 at 1.98 and 1 at 2.00 Å)"}, "shortest_distances_of_other_pairs_Å": {"Mg–Mg": 3.12}, "lowest_mixture_of_other_formulas": [{"formula": "F2", "space_group": "C2/c", "share_of_atoms": 0.667, "formation_energy_eV_per_atom": -0.048, "structure_is_from": "the Materials Project"}, {"formula": "Mg", "share_of_atoms": 0.333}], "energy_above_that_mixture_meV_per_atom": -3643}, "measured": ["Measured on MgF2 (P42/mnm): band gap 12.4 eV (reflectance).", "Measured on MgF2 (P42/mnm): band gap 12.2 eV.", "Measured on MgF2 (P42/mnm): band gap 12.0 eV.", "Measured on MgF2 (P42/mnm): cohesive energy 352 kcal/mol.", "Measured on MgF2 (P42/mnm): cohesive energy 4.91 eV per atom (heats of formation).", "Measured on MgF2 (sellaite, P42/mnm): density 3.177 g/cm³ (X-ray).", "Measured on MgF2 (P42/mnm): density 3.18 g/cm³ (Irtran-1).", "Measured on MgF2 (sellaite, P42/mnm): density 3.15 g/cm³ (given as specific gravity).", "Measured on MgF2 (P42/mnm): formation enthalpy -1127.7 kJ/mol (298 K).", "Measured on MgF2 (P42/mnm): formation enthalpy -1121 kJ/mol.", "Measured on MgF2 (P42/mnm): formation enthalpy -263.5 kcal/mol (single crystal, 298 K).", "Measured on MgF2 (P42/mnm): optical gap 11.8 eV (single crystal, approximate one-photon absorption edge).", "Measured on MgF2 (P42/mnm): volume 10.87 Å³/atom (diffraction).", "Measured on MgF2 (P42/mnm): volume 10.73 Å³/atom (diffraction)."], "structure": {"cell": {"a": 3.861, "b": 6.355, "c": 8.817}, "sites": [["Mg", "4e", 0, 0.25, 0.1109], ["F", "4a", 0, 0, 0], ["F", "4e", 0, 0.25, 0.3383]], "relaxed_in": "r²SCAN", "before_relaxation": {"source": "a calculated one from the Alexandria database", "space_group": "Imma", "cell": {"a": 3.916, "b": 6.44, "c": 8.893}, "sites": [["Mg", "4e", 0, 0.25, 0.1099], ["F", "4a", 0, 0, 0], ["F", "4e", 0, 0.25, 0.3383]]}}, "notes_on_the_results": {"notes": ["Through its 5 F, Mg shares edges with 2 Mg, and corners with 4 Mg (Mg–F–Mg 154 to 180°).", "The crystal lies 161 meV per atom above another structure of this formula, one from the Materials Project in space group P4_2/mnm. That structure has a formation energy of −3.835 eV per atom and 10.8 Å³ per atom, and is listed with 6 atoms in its primitive cell. On its own mesh of k-points, that structure's gap is 8.1 eV in r²SCAN.", "No moments survive from a start with parallel spins.", "The band gap is indirect, from a point near k = (0.4, 0, 0) to Γ. The least direct gap lies at Γ. Here k is in the reciprocal axes of the conventional cell."]}, "run_times": {"relaxation_and_ground_state": ["The learned potential PET-MAD, first guess at the structure, which DFT may not use (6 atoms): 12 s on 4 vCPUs (AMD EPYC).", "r²SCAN single point, 2 runs (6 atoms): 5 s (360 k-points) and 6 s (96 k-points, spin-polarised) on 4 vCPUs (AMD EPYC).", "r²SCAN relaxation (6 atoms, 96 k-points, 4 steps): 8 s on 4 vCPUs (AMD EPYC).", "r²SCAN single point with band energies, 2 runs (6 atoms, 96 k-points): 5 s (bands at 27 k-points) and 9 s (bands at 103 k-points) on 4 vCPUs (AMD EPYC).", "Together these used 3.0 vCPU-minutes."]}}